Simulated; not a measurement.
{"formula": "ThCu2Sn2", "space_group": "P4/nmm", "property": "relaxed structure and formation energy", "method": {"name": "r²SCAN", "program": "our DFT code", "known_error": "On alloys and other crystals with few anions or none in our tests, it missed measured formation enthalpies by 0.05 eV per atom and volumes by 1.5% on average. Its competing phases and elements may have used one too. Put on one zero, their energies agreed within 0.13 meV per atom in nine of ten, but about one magnetic run in fifty ended in another state."}, "notes": ["A learned potential took the relaxation's first steps, and DFT finished it. No distortion of lower symmetry was looked for, except any that an order of spins or orbitals brings, so the crystal may be unstable against one.", "The values with spin–orbit coupling rest on a further run, with no atom moved. All the others leave it out. In our tests on ThN and ThTe, the coupling raised the formation energy by 0.01 eV per atom in our DFT code, but by 0.06 and 0.03 in VASP.", "The hull is built from a list of measured and predicted phases of these elements, in the same method. Most of those were relaxed by a learned potential and then loosely by DFT, which in a few left the potential's cell as it was.", "In our tests the cohesive energies of 22 transition metals missed by 0.4 eV per atom on average, and a compound carries its elements' errors in proportion.", "In our tests the cohesive energies of Th to Cm missed by up to 1 eV per atom.", "The states at the Fermi level are averaged over about 0.1 eV.", "A label such as Cu1 counts that element's sites, in the structure's order.", "The formation energy is relative to fcc Th, fcc Cu and grey Sn.", "r²SCAN puts grey tin, the reference for Sn, about 0.1 eV per atom too far below white tin, the metal (against the real difference in Mehl et al., arXiv:2010.07168). So a metal's formation energy can be about 0.1 eV too high for each Sn atom, as our fit to measured intermetallics also finds, with a wide scatter. That changes its energy above the hull only where elemental Sn is a competing phase.", "Thorium has no stable isotope, so this crystal is radioactive."], "caution": "Some of these results are doubtful; see the notes after them.", "values": {"formation_energy_eV_per_atom": -0.37, "energy_above_hull_meV_per_atom": 12, "cohesive_energy_eV_per_atom": 4.42, "band_gap_eV": 0.0, "states_at_fermi_level_per_eV_per_atom": 0.22, "unenhanced_sommerfeld_coefficient_mJ_per_K2_per_mol_of_atoms": 0.52, "density_g_per_cm3": 9.54, "volume_Å3_per_atom": 20.78, "magnetic_order": "none", "formation_energy_with_spin_orbit_eV_per_atom": -0.368, "band_gap_with_spin_orbit_eV": 0.0, "states_at_fermi_level_with_spin_orbit_per_eV_per_atom": 0.22, "dimensions_of_bonding": 3, "is_polar": false, "nearest_neighbours_Å": {"Cu–Sn": 2.49, "Th–Sn": 3.35}, "neighbours": {"Th": "8 Sn (4 at 3.35 and 4 at 3.53 Å) and 8 Cu (4 at 3.36 and 4 at 3.40 Å) [1 more Sn at 3.87 Å]", "Cu1": "4 Sn at 2.60 Å, 4 Cu at 3.14 Å and 4 Th at 3.36 Å", "Cu2": "5 Sn (1 at 2.49 and 4 at 2.64 Å) and 4 Th at 3.40 Å", "Sn1": "4 Cu at 2.64 Å, 4 Sn at 3.14 Å and 4 Th at 3.53 Å [distorted cuboctahedron]", "Sn2": "5 Cu (1 at 2.49 and 4 at 2.60 Å) and 4 Th at 3.35 Å [1 more Th at 3.87 Å]"}, "lowest_mixture_of_other_formulas": [{"formula": "Th3Cu3Sn4", "space_group": "I-43d", "share_of_atoms": 0.667, "formation_energy_eV_per_atom": -0.573, "structure_is_from": "Alexandria"}, {"formula": "Cu", "share_of_atoms": 0.2}, {"formula": "Sn", "share_of_atoms": 0.133}], "energy_above_that_mixture_meV_per_atom": 12}, "structure": {"origin_choice": 2, "cell": {"a": 4.439, "c": 10.545}, "sites": [["Th", "2c", 0.25, 0.25, 0.2394], ["Cu", "2a", 0.75, 0.25, 0], ["Cu", "2c", 0.25, 0.25, 0.6356], ["Sn", "2b", 0.75, 0.25, 0.5], ["Sn", "2c", 0.25, 0.25, 0.872]], "relaxed_in": "r²SCAN", "before_relaxation": {"source": "a calculated one from the Materials Project", "space_group": "P4/nmm", "origin_choice": 2, "cell": {"a": 4.439, "c": 10.559}, "sites": [["Th", "2c", 0.25, 0.25, 0.2395], ["Cu", "2a", 0.75, 0.25, 0], ["Cu", "2c", 0.25, 0.25, 0.6361], ["Sn", "2b", 0.75, 0.25, 0.5], ["Sn", "2c", 0.25, 0.25, 0.872]]}}, "notes_on_the_results": {"notes": ["Learned potentials relaxed some other structures of this formula and put them higher, and DFT didn't calculate them, so one may still be lower. The nearest is in space group I4/mmm, and is estimated to lie about 50 meV per atom higher.", "The relaxed crystal is itself among the listed phases, one from the Materials Project, and the Materials Project or the COD lists a sample in its space group.", "No lower state came from starting with parallel spins.", "It has no gap, as the valence and conduction bands overlap, by at least 0.68 eV.", "With spin–orbit coupling it has no gap, as the valence and conduction bands overlap by at least 0.62 eV. Without it there is none, as they overlap by at least 0.68 eV. The two overlaps come from different k-points, so a change in them needn't all be the coupling's."]}, "run_times": {"relaxation_and_ground_state": ["Our DFT code, r²SCAN single point, 5 runs (10 atoms): from 12 s (192 k-points, light settings) to 25 s (432 k-points) on 4 vCPUs (AMD EPYC), summing to 99 s.", "Our DFT code, r²SCAN relaxation (10 atoms, 196 k-points, 5 steps): 11 s on 16 vCPUs (AMD EPYC).", "Our DFT code, r²SCAN single point with band energies, 2 runs (10 atoms, 256 k-points): 11 s (bands at 121 k-points) and 17 s (bands at 338 k-points) on 16 vCPUs (AMD EPYC).", "Our DFT code, r²SCAN single point with band energies, 2 runs (10 atoms, 256 k-points): 25 s (bands at 34 k-points) and 27 s (bands at 33 k-points) on 4 vCPUs (AMD EPYC).", "Our DFT code, r²SCAN single point with density of states (10 atoms, 147 k-points, 1,176-point k-mesh for the density of states): 8 s on 16 vCPUs (AMD EPYC).", "Our DFT code, r²SCAN+SOC single point with density of states (10 atoms, 147 k-points, 1,176-point k-mesh for the density of states): 33 s on 16 vCPUs (AMD EPYC).", "Our DFT code, r²SCAN+SOC single point with band energies (10 atoms, 147 k-points, bands at 13 k-points): 19 s on 16 vCPUs (AMD EPYC).", "Together these used 36 vCPU-minutes."]}}